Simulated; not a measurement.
{"formula": "CsNa2TcO4", "space_group": "I-42m", "property": "effective masses", "method": {"name": "r²SCAN without spin–orbit coupling or phonons, as the bare bands' conductivity masses, averaged over each edge's carriers at 300 K", "program": "The DFT code and BoltzTraP2 26.3.1", "known_error": "We have no test on magnets or on bands as narrow as its holes', whose masses depend strongly on the functional, and whose real carriers often hop as small polarons."}, "notes": ["A carrier's mass is the harmonic mean over directions.", "The distance to the next band is the least at one k-point, among the states within 0.1 eV of the edge.", "The moments are held in their order, which a real crystal may have lost at 300 K. Another order, even of nearly the same energy, can halve or double a heavy mass.", "The remaining notes are on the crystal's structure and ground state.", "r²SCAN can choose the wrong magnetic order, or give one to a crystal that really has none."], "caution": "Some of these results are doubtful; see the notes after them.", "values": {"electron_mass_mₑ": 2.8, "electron_masses_by_direction_mₑ": {"in the ab plane": 2.3, "along c": 4.9}, "electron_density_of_states_mass_mₑ": 3.4, "effective_density_of_conduction_states_at_300_K_per_cm3": 1.6e+20, "distance_to_the_next_conduction_band_of_its_spin_eV": 0.0, "hole_mass_mₑ": 5.3, "hole_masses_by_direction_mₑ": {"in the ab plane": 5.7, "along c": 4.6}, "hole_density_of_states_mass_mₑ": 6.2, "effective_density_of_valence_states_at_300_K_per_cm3": 3.9e+20, "distance_to_the_next_valence_band_of_its_spin_eV": 0.15}, "structure": {"cell": {"a": 5.99, "c": 7.866}, "sites": [["Cs", "2a", 0, 0, 0], ["Na", "4d", 0, 0.5, 0.25], ["Tc", "2b", 0, 0, 0.5], ["O", "8i", 0.1752, 0.1752, 0.3628]], "relaxed_in": "r²SCAN", "starting_structure": "a calculated one from the Alexandria database"}, "ground_state": {"method": "r²SCAN", "program": "dft", "energy_above_hull_meV_per_atom": 50, "magnetic_order": "antiferromagnetic"}, "notes_on_the_results": {"notes": ["The gap of these bands, 1.48 eV, is well under HSE06's, 2.68, so their edges may be other states than the real ones, or have other shapes.", "The magnetic cell is twice as large as the crystal's primitive cell. That folds the bands, so the next band can be the same one, brought from another wavevector.", "The remaining notes are on the crystal's structure and ground state.", "Without a U, the gap in r²SCAN of a compound with moments on an open d shell can be several times too narrow."]}, "run_times": {"this_property": ["r²SCAN single point with band energies, 5 runs (16 atoms, 150 k-points, spin-polarised): from 16 s (bands at 30 k-points) to 84 s (bands at 320 k-points) on 16 vCPUs (Intel Xeon), summing to 3.9 min.", "r²SCAN single point with band energies (16 atoms, 150 k-points, bands at 1 k-point, spin-polarised): 30 s on 4 vCPUs (Intel Xeon).", "BoltzTraP2, band interpolation and Boltzmann transport (16 atoms, 16 bands, 252 irreducible k-points): 6 s on 4 vCPUs (Intel Xeon).", "Together these used 65 vCPU-minutes."]}}